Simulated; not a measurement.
{"formula": "MnFeSn4", "space_group": "I4/mcm", "property": "magnetocrystalline anisotropy and orbital moments", "method": {"name": "r²SCAN with spin–orbit coupling, in the projected form, by second variation, summed by tetrahedra, without the spins' canting", "program": "dft", "known_error": "On 20 ferromagnetic metals in our tests, given their measured structures and orders, it had the measured easy direction for 16 and the anisotropy constant within a factor of two for 10, but another order can reverse its sign. r²SCAN has no unique form for spins that can tilt. On 60 random magnets with small cells, in the DFT code but with smearing, older PAW data and coarser k-meshes, the spin–orbit part in its multicollinear form, which we trust less, differed from the projected form's by a median of 21%, and had the other sign for 6."}, "notes": ["The anisotropy is for 0 K, and includes the dipolar energy. We haven't tested the orbital moments against measurements.", "The remaining notes are on the crystal's structure and ground state.", "r²SCAN puts the magnetic metals Cr, Fe and Co too low in energy beside many of their compounds, so one that has been made can seem unstable, most of all where that element is among its competing phases. r²SCAN puts grey tin, the reference for Sn, about 0.1 eV per atom too far below white tin, the metal (against the real difference in Mehl et al., arXiv:2010.07168). So a metal's formation energy can be about 0.1 eV too high for each Sn atom, as our fit to measured intermetallics also finds, with a wide scatter. That changes its energy above the hull only where elemental Sn is a competing phase.", "r²SCAN can give a metal moments that are too large, or that the real one lacks, and can choose the wrong order."], "caution": "The crystal's structure or ground state is in some doubt; see the notes after the results.", "values": {"anisotropy_constant_MJ_per_m3": 0.45, "anisotropy_energy_meV_per_magnetic_atom": 0.17, "easy_axis": "[110]", "hard_axis": "c", "direction_is_clear_of_the_k_point_error": true, "orbital_moments_μB": {"spins along [110]": {"Mn": 0.032, "Fe": 0.076}, "spins along [1 −1 0]": {"Mn": 0.032, "Fe": 0.074}}}, "structure": {"cell": {"a": 6.628, "c": 11.24}, "sites": [["Mn", "4c", 0, 0, 0], ["Fe", "4a", 0, 0, 0.25], ["Sn", "16l", 0.1597, 0.6597, 0.1345]], "relaxed_in": "r²SCAN", "starting_structure": "a calculated one from the Alexandria database"}, "ground_state": {"method": "r²SCAN", "program": "dft", "energy_above_hull_meV_per_atom": 93, "magnetic_order": "antiferromagnetic"}, "notes_on_the_results": {"notes": ["In the calculated order, spins are parallel out to 2.81 Å, and opposed in half of the Fe–Fe pairs at 4.69 Å and in half of the Mn–Mn pairs at 4.69 Å. The real crystal's pattern can be another.", "Spin–orbit coupling is added to the collinear state by second variation. In r²SCAN the spin moments within atomic spheres are Mn ±3.83; Fe ±2.40; Sn ±0.07 and 0.00 μB. The magnetic atoms are taken to be those of Mn and Fe.", "The easiest direction is [110]. Spins along [1 −1 0] cost 0.173 meV per magnetic atom more, and along c, the hardest, 0.439. The barrier between the first two is K = 0.45 MJ/m³, to within about 0.03 from the k-points and how they are summed. The order has less symmetry than the crystal, and this is for the domain whose spins are reversed by the shortest step along [1 −1 1] and kept by that along [111].", "In meV per magnetic atom, the energy along [1 −1 0] less that along [110] is made of +0.106 from spin–orbit coupling in second variation with smearing, +0.018 from removing the smearing and +0.050 from the dipolar fields between the atoms (without a sample's shape). Half the change in each element's spin–orbit energy is Mn −0.018, Fe −0.051, Sn +0.162. That splits what two elements cause together equally between them, and would add up to the first part if second order were exact.", "Orbital moments are means over a site's atoms, projected on orthogonalised (Löwdin) atomic orbitals, in second variation, and positive where parallel to the atom's spin.", "The dipolar part is summed over the spin density of the run without spin–orbit coupling. It leaves out each atom's field on itself, taking an atom to be all the points that lie nearest to it.", "In its projected form, r²SCAN sees the spin density only along the direction that is being tested, so a tilt of the spins away from that direction has no exchange field. Symmetry lets the spins cant when they lie along some of these directions. The projected form leaves out the energy of that canting, which can exceed the whole anisotropy, and reverse its sign.", "The finest k-mesh has 864 points. The directions' energies are summed on it by tetrahedra, which have no smearing but converge more slowly with the k-mesh. The density, the spin and orbital moments and the elements' shares have a Gaussian smearing of 0.1 eV. The PAW data and the cutoff, of 561 eV, are the defaults of the DFT code.", "The remaining notes are on the crystal's structure and ground state.", "Another structure of this formula, one from the Materials Project in space group I422, lies 5 meV per atom below the crystal.", "In its magnetic order, a distortion strains the crystal by up to 0.3% and shifts atoms by up to 0.02 Å, which is averaged out in the structure that is given."]}, "run_times": {"this_property": ["r²SCAN single point (24 atoms, 108 k-points, spin-polarised): 21 s on 16 vCPUs (Intel Xeon).", "NumPy and SciPy, dipolar sum over the spin density: 7 s on 16 vCPUs (Intel Xeon).", "r²SCAN single point with force-theorem magnetic anisotropy, continued from the converged state (24 atoms, 108 k-points, 864-point k-mesh for the non-self-consistent bands, spin-polarised): 4.4 min on 16 vCPUs (Intel Xeon).", "Together these used 78 vCPU-minutes."]}}